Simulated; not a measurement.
{"formula": "Cu3PSe4", "space_group": "Pmn2_1", "property": "spin–orbit splittings at the band edges", "method": {"name": "r²SCAN with spin–orbit coupling", "program": "dft", "known_error": "In our tests on 11 semiconductors with no atom heavier than tellurium, r²SCAN's split-off energies were typically 5% under the measured ones (in Carrier and Wei, arXiv:cond-mat/0403409), while its gaps are usually too narrow, and its spin splittings have had only one test against measurement (Sakano et al., arXiv:1205.3005)."}, "notes": ["The bands, and so the gap, were made self-consistent with spin–orbit coupling, with no atom moved.", "The remaining notes are on the crystal's structure and ground state.", "r²SCAN puts Cu's and Ag's filled d levels too high, so such a compound's gap is typically 0.6 to 1.1 eV too narrow, and can close."], "caution": "Some of these results are doubtful; see the notes after them.", "values": {"r²SCAN_gap_without_the_coupling_eV": 0.34, "r²SCAN_gap_with_the_coupling_eV": 0.31, "valence_top_at": "Γ", "conduction_bottom_at": "Γ", "valence_spin_splitting_meV": 0, "valence_spin_splitting_coefficient_α_eV_Å": 0.05, "conduction_spin_splitting_meV": 0, "conduction_spin_splitting_coefficient_α_eV_Å": "under 0.05"}, "measured": ["Measured: band gap 1.35 eV (optical band gap)."], "structure": {"cell": {"a": 7.675, "b": 6.667, "c": 6.377}, "sites": [["Cu", "2a", 0, 0.1538, 0], ["Cu", "4b", 0.2465, 0.3242, 0.4897], ["P", "2a", 0, 0.8275, 0.4989], ["Se", "2a", 0, 0.1453, 0.6231], ["Se", "2a", 0, 0.8214, 0.1424], ["Se", "4b", 0.2427, 0.6639, 0.6168]], "relaxed_in": "r²SCAN", "starting_structure": "a measured one from the Crystallography Open Database"}, "ground_state": {"method": "r²SCAN", "program": "dft", "energy_above_hull_meV_per_atom": 0, "magnetic_order": "none"}, "notes_on_the_results": {"notes": ["r²SCAN's gap with the coupling, 0.31 eV, is well under HSE06's with spin–orbit coupling, 1.04, which can make the spin splittings many times too large.", "Without the coupling, the valence edge at Γ has three levels within 173 meV. With it, the second pair of levels there lies 103 meV lower than the first, and the third 236 meV lower. The closest fit to one threefold level has a split-off energy of 138 meV. That doesn't count as a value, since without the coupling another level lies only 123 meV beyond them, and may be among those pairs.", "Without the coupling, the conduction edge isn't a threefold level that lies clear of the other bands, so it gets no split-off energy.", "Spins at the valence edge: the band's two branches lie within 1 meV of each other. Near Γ they part by 2αk, with a linear coefficient α of 0.05 eV Å along [0 1 0] and next to nothing across it. The spins keep mostly to one axis, along [1 0 0]. Their component along it makes up 99% of their squared length, with each direction of k weighted by its splitting squared.", "Spins at the conduction edge: the band's two branches lie within 1 meV of each other. Near Γ they have no splitting that is linear in k, or one with a coefficient under 0.05 eV Å."]}, "run_times": {"this_property": ["r²SCAN+SOC single point with band energies (16 atoms, 48 k-points, with a search for the band edges): 10 min on 16 vCPUs (AMD EPYC)."]}}